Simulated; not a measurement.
{"formula": "Ca3LaCr2Ti2O12", "space_group": "P1", "property": "band gap", "method": {"name": "HSE06, without phonons or spin–orbit coupling", "program": "dft", "known_error": "In our tests on 44 magnetic insulators of 3d metals, HSE06 missed the measured gap, mostly an edge of absorption, by 0.7 eV on average, and was usually too wide."}, "notes": ["HSE06 can hold up moments and open a false gap in a compound that is really a metal, as many with one d electron or a mixed valence are.", "The remaining notes are on the crystal's structure and ground state.", "r²SCAN+U can choose the wrong magnetic order, or give one to a crystal that really has none."], "structure": {"cell": {"a": 5.401, "b": 5.437, "c": 7.622, "alpha": 89.92, "beta": 89.95, "gamma": 89.36}, "sites": [["Ca", "1a", 0, 0, 0], ["Ca", "1a", 0.0176, 0.9307, 0.5034], ["Ca", "1a", 0.5019, 0.426, 0.5044], ["La", "1a", 0.514, 0.491, 0.001], ["Cr", "1a", 0.0101, 0.4631, 0.2561], ["Cr", "1a", 0.5082, 0.9653, 0.7498], ["Ti", "1a", 0.009, 0.4658, 0.7446], ["Ti", "1a", 0.5108, 0.9622, 0.259], ["O", "1a", 0.0683, 0.4437, 0.0066], ["O", "1a", 0.2221, 0.1826, 0.7113], ["O", "1a", 0.2219, 0.1883, 0.2934], ["O", "1a", 0.2947, 0.6746, 0.7179], ["O", "1a", 0.2978, 0.6783, 0.2889], ["O", "1a", 0.4354, 0.9631, 0.0044], ["O", "1a", 0.5826, 0.9745, 0.5009], ["O", "1a", 0.7251, 0.2516, 0.7807], ["O", "1a", 0.7268, 0.2468, 0.2205], ["O", "1a", 0.7977, 0.7449, 0.2105], ["O", "1a", 0.7951, 0.7487, 0.7941], ["O", "1a", 0.935, 0.4899, 0.4967]], "relaxed_in": "r²SCAN+U (U = 1 eV on Cr and 1.4 eV on Ti)", "starting_structure": "a calculated one from the Materials Project"}, "values": {"band_gap_eV": 1.47, "gap_type": null, "least_direct_gap_eV": null, "sizes_of_the_largest_moments_within_atomic_spheres_μB": {"Cr": 2.36}}, "ground_state": {"method": "r²SCAN+U", "program": "dft", "energy_above_hull_meV_per_atom": 14, "band_gap_eV": 0.24, "magnetic_order": "antiferromagnetic"}, "notes_on_the_results": {"notes": ["Whether the gap is direct is left open, since the calculated cell, of 40 atoms, is nearly 4 copies of a smaller one, whose bands it folds together."]}, "run_times": {"this_property": ["HSE06 single point with band energies, 2 runs (40 atoms, 16 k-points, spin-polarised): 2.4 min (bands at 1 k-point) and 6.5 min (bands at 7 k-points) on 16 vCPUs (AMD EPYC)."]}}